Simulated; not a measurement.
{"property": "adsorption energy", "adsorbate": "AsH3", "adsorbate_name": "arsine", "adsorbate_formula": "H3As", "surface": "Mo(110), with half a layer of O in threefold hollows (2×1)", "series": ["Adsorption of the hydrides of Ge, As, Se and Br on Mo(110), with half a layer of O in threefold hollows (2×1), changing the element", "Adsorption of the hydrides of group 15 on Mo(110), with half a layer of O in threefold hollows (2×1), changing the element", "Adsorption of AsH3 on metals with adsorbed O, changing the metal, with its usual cover of O", "Adsorption of AsH3 on the metals, nitrides and oxides that meet in selective deposition, changing the surface"], "definition": "The energy of the slab with one adsorbate, less those of the relaxed clean slab and the free adsorbate, so that a negative one means binding. It has no zero-point, thermal or spin–orbit term.", "method": "Plane-wave PAW DFT, with a dipole correction and Gaussian smearing of 0.2 eV, extrapolated to none. r²SCAN+rVV10 relaxed the slabs at a cutoff of 570 eV with a Γ-centred 3×3 mesh. rev-vdW-DF2, vdW-DF2 and RPBE each relaxed the lowest structure and its references again, with no search of its own (so a looser form may be lower in it) and with the slab scaled to its own lattice, at 510 eV (570 for vdW-DF2). The free adsorbate is in a box, at Γ with 0.01 eV of smearing. The DFT code's cutoffs are the middle of a smooth edge, and its single points have its search for lower electronic states. The slab's runs have no spin.", "slab": "The slab was cut from the bulk crystal, with 4 atomic layers. The lowest 2 are held at the bulk's places. Its cell has 64 Mo and 8 O, and one adsorbate on one side, which is 0.89 per nm².", "search": "The learned potential PET-MAD with D3 and another learned potential proposed poses from 208 starts and 48 further moves. DFT took a few steps in 10 trials, and went on to relax 6. The search was for the whole molecule, and didn't look for its reactions, whose products may lie much lower. Starts were put in contact, so a barrier may lie between the gas and a structure here.", "known_errors": "This sort of face wasn't checked against measurements. On others r²SCAN+rVV10 mostly bound small adsorbates too strongly, with mean errors of 23% for atoms, radicals and CO on bare metals, 31% for other molecules there and 41% on bare conducting compounds. Against the RPA on its own structures, on Cu, Ru, Mo and TiN, r²SCAN+rVV10 bound molecules more strongly by 0.42 eV on average (44%, in 38 cases), and atoms and radicals by 0.45 eV (12%, in 17). rev-vdW-DF2 did so by 21% and 13%. In 70 random cases, two searches that were at least as thorough as this one differed by over 0.05 eV in five (by up to 1.2 eV, or about 50%), and in a sixth only one of them found a minimum with the molecule whole. So a lower structure is missed in a few per cent or more. In 25 cases, 1.3 to 2 times the area moved the energy by 0.02 eV on average (1%), and 0.19 at most. On ten metallic faces two more held layers moved CO's and O's energies by 0.06 eV on average (2%), and by 0.13 at most.", "notes": ["The pattern of O is borrowed from W(110)."], "adsorption_energy_eV": {"r²SCAN+rVV10": -0.89, "rev-vdW-DF2": -0.79, "vdW-DF2": -0.45, "RPBE": -0.2}, "agreement": "The 4 functionals agree on the sign. They span 0.69 eV, or 78% of r²SCAN+rVV10's value.", "lower_product_from_another_start": {"about": "So in r²SCAN+rVV10 the whole adsorbate is at best metastable. The barrier to this wasn't calculated and may be high, and other products may lie lower.", "binding": "It is split into AsH (bonded to the surface's Mo) and 2 × H (bonded to the surface's Mo). Within the adsorbate 2 As–H bonds opened.", "energy_from_the_same_zero_eV": {"r²SCAN+rVV10": -2.09, "rev-vdW-DF2": -1.88, "vdW-DF2": -0.97, "RPBE": -1.09}}, "in_r²SCAN+rVV10": {"geometry": {"about": "A bond here is a distance within 0.4 Å of the sum of two covalent radii, or 0.3 Å with H.", "binding": "Its As is bonded to 1 Mo of the surface.", "bonds_to_the_surface": {"adsorbate As (which had bonds to 3 H) to surface Mo (which had 1 O among its neighbours)": {"ang": [2.64], "bond_index_ICOBI": [0.42]}}, "height_of_its_lowest_As_over_the_outermost_O_ang": 1.5, "its_most_changed_bonds_free_and_adsorbed_ang": {"As–H": [[1.516, 1.502], [1.516, 1.506], [1.516, 1.506]]}, "angles_free_and_adsorbed_deg": {"at its bonded As": [[91.4, 91.4, 91.5], [97.8, 99.0, 99.8]]}, "largest_move_in_the_slab_but_for_H_ang": {"O": 0.14}, "shortest_distance_to_its_periodic_images_ang": 8.6}, "parts_of_the_energy_eV": {"straining_the_slab": 0.17, "straining_the_adsorbate": 0.1, "joining_the_two_in_those_shapes": -1.16}, "rVV10's_term_within_the_whole_eV": -0.27, "bader_charges_e": {"net_on_the_adsorbate's_atoms": 0.15, "at_its_closest_bonds_before_and_after": {"adsorbate As (which had bonds to 3 H)": [0.75, 0.74], "surface Mo (which had 1 O among its neighbours)": [0.37, 0.4]}}, "dipole_of_the_free_adsorbate_debye": 0.24, "work_function_clean_and_covered_eV": [5.17, 4.53], "d_band_centre_of_the_clean_site_from_the_fermi_level_eV": {"Mo": -0.37}, "vibrations": {"about": "Harmonic and unscaled. The slab is fixed but for atoms bonded to the adsorbate (unless 6.5 or more times as heavy as their partner), so some modes are partly the slab's. The zero-point change is with all of it fixed. The adsorbed list has only modes with over 12% of their kinetic energy on the adsorbate. Modes against the surface are rough, and those under 100 cm⁻¹ aren't listed.", "free_per_cm": [2204, 2204, 2187, 1021, 1020, 929], "adsorbed_per_cm": [2259, 2223, 2213, 991, 984, 876, 420, 367, 206, 136, 106], "change_of_zero_point_energy_on_adsorption_eV": 0.07}, "other_relaxed_structures": [{"binding": "Its As is bonded to 2 Mo of the surface.", "closest_bonds": ["adsorbate As (which had bonds to 3 H) to surface Mo (which had 2 O among its neighbours), 2.74 Å", "adsorbate As (which had bonds to 3 H) to surface Mo (which had 1 O among its neighbours), 3.03 Å"], "energy_from_the_same_zero_eV": -0.74}, {"binding": "Its H is near enough to the surface's Mo for a long or partial bond.", "closest_bonds": ["adsorbate H (which had bonds to 1 As) to surface Mo (which had 1 O among its neighbours), 2.17 Å"], "energy_from_the_same_zero_eV": -0.45}], "structure": {"about": "In Å, from the slab's nearest atom, with z along the outward normal.", "cell_ang": [[10.891, 0.0, 0.0], [-3.63, 10.268, 0.0], [0.0, 0.0, 25.0]], "adsorbate": ["As -0.56 -0.16 2.58", "H 0.58 -0.77 3.36", "H -0.64 1.15 3.31", "H -1.72 -0.86 3.22"], "nearest_atoms_of_the_slab": ["Mo 0.00 0.00 0.00", "O -3.09 -1.70 1.06", "O 1.57 0.93 1.11", "O 2.37 -1.69 1.08", "Mo -2.60 -0.07 -0.07", "O 0.54 3.44 1.06", "O -3.99 0.88 1.07", "Mo -1.67 -2.64 -0.06", "Mo -0.87 2.62 -0.13", "Mo 0.94 -2.51 -0.11"]}}, "as_the_other_functionals_relaxed_it": {"rev-vdW-DF2": {"lattice_longer_by_percent": 0.1, "bond_from_its_As_to_Mo_ang": 2.66}, "vdW-DF2": {"lattice_longer_by_percent": 2.7, "bond_from_its_As_to_Mo_ang": 2.83}, "RPBE": {"lattice_longer_by_percent": 1.0, "bond_from_its_As_to_Mo_ang": 2.72}}, "orbital_levels_from_the_vacuum_eV": {"about": "An empty level within 1.2 eV of the vacuum is left out.", "r²SCAN+rVV10": {"free_adsorbate": {"highest_filled": -7.06}}}, "runs_below": "They are those on the slab with its adsorbate, and any that ran out of memory. The references' had like inputs, and are left out with their warnings. The first steps were stopped after six on purpose, which the DFT code can call a failure.", "run_times": ["relaxations with a learned potential, and not DFT (76 atoms): 14 s on one shared H100.", "search for poses with the learned potential PET-MAD-S 1.6.0 and D3 (76 atoms): 584 s on 16 vCPUs (AMD EPYC).", "r²SCAN+rVV10 first steps from several poses in the DFT code, 3 runs (76 atoms): 779 to 1,974 s each on 8 vCPUs (AMD EPYC, Intel Xeon).", "r²SCAN+rVV10 relaxation, 5 runs (76 atoms): 147 to 980 s each on 8 vCPUs (AMD EPYC, Intel Xeon).", "run in the DFT code that needed more memory, 3 runs: 363 to 4,677 s each on 8 vCPUs (AMD EPYC, Intel Xeon).", "r²SCAN+rVV10 forces at displaced structures, for vibrations, in the DFT code (76 atoms): 1,796 s on 16 vCPUs (AMD EPYC).", "r²SCAN+rVV10 single point (76 atoms): 479 s on 16 vCPUs (Intel Xeon).", "r²SCAN+rVV10 single point, 3 runs (76 atoms): 260 to 938 s each on 8 vCPUs (AMD EPYC, Intel Xeon).", "rev-vdW-DF2 relaxation, 2 runs (76 atoms): 228 to 310 s each on 8 vCPUs (AMD EPYC, Intel Xeon).", "rev-vdW-DF2 single point, 2 runs (76 atoms): 82 to 99 s each on 8 vCPUs (AMD EPYC).", "vdW-DF2 relaxation, 2 runs (76 atoms): 336 to 378 s each on 8 vCPUs (AMD EPYC).", "vdW-DF2 single point, 2 runs (76 atoms): 99 to 101 s each on 8 vCPUs (AMD EPYC).", "RPBE relaxation, 2 runs (76 atoms): 280 to 720 s each on 8 vCPUs (AMD EPYC, Intel Xeon).", "RPBE single point, 2 runs (76 atoms): 80 to 159 s each on 8 vCPUs (AMD EPYC, Intel Xeon)."]}